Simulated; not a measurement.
{"formula": "MnPa2S6", "space_group": "Pnnm", "property": "effective masses", "method": {"name": "r²SCAN+rVV10 without spin–orbit coupling or phonons, as the bare bands' conductivity masses, averaged over each edge's carriers at 300 K", "program": "The DFT code and BoltzTraP2 26.3.1"}, "notes": ["A carrier's mass is the harmonic mean over directions.", "The distance to the next band is the least at one k-point, among the states within 0.1 eV of the edge.", "The moments are held in their order, which a real crystal may have lost at 300 K. Another order, even of nearly the same energy, can halve or double a heavy mass.", "In reality an actinide's 5f bands are much changed by spin–orbit coupling and by correlation, which are left out, so the figures for any edge that is made of them are only a rough guide.", "Coordinates of k are in the reciprocal axes of the conventional cell.", "The remaining notes are on the crystal's structure and ground state.", "Few compounds of Pa have been made, so a missing competing phase is likelier than usual.", "Without a U, the gap in r²SCAN+rVV10 of a compound with moments on an open d shell can be several times too narrow.", "With spin–orbit coupling a gap in r²SCAN+rVV10 is usually too narrow, so it needn't be nearer the real one than the gap without.", "r²SCAN+rVV10 can choose the wrong magnetic order, or give one to a crystal that really has none."], "caution": "Some of these results are doubtful; see the notes after them.", "values": {"electron_mass_mₑ": 10, "electron_masses_by_direction_mₑ": {"along b": 7.8, "along a": 8.8, "along c": 22}, "electron_density_of_states_mass_mₑ": 9.8, "effective_density_of_conduction_states_at_300_K_per_cm3": 7.7e+20, "conduction_bottom_at": "near k = (0.11, 0.1, 0.5)", "distance_to_the_next_conduction_band_of_its_spin_eV": 0.0, "hole_mass_mₑ": 6.7, "hole_masses_by_direction_mₑ": {"along b": 3.2, "along a": 12, "along c": 21}, "hole_density_of_states_mass_mₑ": 8.9, "effective_density_of_valence_states_at_300_K_per_cm3": 6.6e+20, "valence_top_at": "zone-boundary point k = (0.5, 0, 0)", "distance_to_the_next_valence_band_of_its_spin_eV": 0.25}, "structure": {"cell": {"a": 6.104, "b": 6.395, "c": 11.353}, "sites": [["Mn", "2a", 0, 0, 0], ["Pa", "4f", 0, 0.5, 0.1774], ["S", "4g", 0.2226, 0.3339, 0], ["S", "8h", 0.2478, 0.8361, 0.1582]], "relaxed_in": "r²SCAN+rVV10", "starting_structure": "a calculated one from the Alexandria database"}, "ground_state": {"method": "r²SCAN+rVV10", "program": "dft", "energy_above_hull_meV_per_atom": 71, "magnetic_order": "antiferromagnetic"}, "notes_on_the_results": {"notes": ["The conduction band comes within 0.02 eV of its bottom at a point near k = (0.12, 0.1, 0.5) too.", "HSE06 puts the conduction bottom near k = (0.08, 0.13, 0.44), so the electrons' masses may differ from these.", "HSE06 puts the valence top near k = (0.08, 0.13, 0.44), so the holes' masses may differ from these.", "The gap of these bands, 1.08 eV, is well under HSE06's, 1.96, so their edges may be other states than the real ones, or have other shapes."], "on_the_method": {"known_error": "We have no test on magnets or on bands as narrow as its electrons' and holes', whose masses depend strongly on the functional, and whose real carriers often hop as small polarons."}}, "run_times": {"this_property": ["r²SCAN+rVV10 single point with band energies, 6 runs (18 atoms, 90 k-points, spin-polarised): from 34 s (bands at 1 k-point) to 2.3 min (bands at 320 k-points) on 16 vCPUs, summing to 8.2 min.", "BoltzTraP2, band interpolation and Boltzmann transport (18 atoms, 36 bands, 550 irreducible k-points): 10 s on 4 vCPUs (AMD EPYC).", "Together these used 2.2 vCPU-hours."]}}